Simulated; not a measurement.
{"formula": "C2H12F6N2Si", "space_group": "Pnnm", "property": "orbital make-up of the electronic states", "method": {"name": "r²SCAN+rVV10, with Löwdin's projections of the states", "program": "our DFT code", "known_error": "In our tests on 61 crystals, our DFT code and VASP agreed within 0.05 eV on a centre and 1 point on a share nine times in ten, but another choice of orbitals often changes a share by 10 to 60% of itself, and typically moves a centre by 0.1 eV, or by 0.3 for an early metal's d and 0.7 for a metal's p."}, "notes": ["Our DFT code projects the states on free atoms' orbitals, made orthogonal by Löwdin's method, and our own script averages over energy, so counts and shares are approximate.", "A shell's centre is the mean energy of the middle 80% of its filled states, over all its element's atoms, and its marks are the means around their 10% and 90% points. Its count includes its share of the bonds, so a formally empty shell has one too.", "What a shell has below the lowest energy that is counted, as in the 2s bands of N, O and F, is left out, so its count can be short.", "Energies are from the valence-band top, and states are counted down to −12 eV. A shell may have gaps between its marks, so its centre is a mean and needn't be a level. Weight in a distant band can pull a mark far out, and the centre too.", "The shares of the highest filled and the lowest empty state are means over any states that are degenerate with them. Those within 0.3 eV can differ, since a flatter band nearby can outweigh that state.", "The remaining notes are on the crystal's structure and ground state.", "In a crystal of molecules, the gap in r²SCAN+rVV10 was typically 35 to 45% narrower than by G₀W₀ in our tests."], "caution": "Some of these results are doubtful; see the notes after them.", "structure": {"cell": {"a": 7.005, "b": 9.361, "c": 6.04}, "sites": [["N", "4g", 0.3409, 0.2971, 0], ["H", "4g", 0.2159, 0.2398, 0], ["H", "4g", 0.3618, 0.7321, 0], ["H", "8h", 0.0054, 0.3645, 0.3532], ["H", "8h", 0.1595, 0.8635, 0.3642], ["Si", "2a", 0, 0, 0], ["C", "4g", 0.4896, 0.7978, 0], ["F", "4g", 0.0354, 0.8206, 0], ["F", "8h", 0.1689, 0.0203, 0.1985]], "relaxed_in": "r²SCAN+rVV10", "starting_structure": "a calculated one from the Materials Project"}, "values": {"filled_shells": {"N 2p": {"electrons_per_atom": 4.1, "centre_eV": -5.15, "lower_mark_eV": -7.9, "upper_mark_eV": -1.8}, "H 1s": {"electrons_per_atom": 0.6, "centre_eV": -4.35, "lower_mark_eV": -9.9, "upper_mark_eV": -1.3}, "Si 3p": {"electrons_per_atom": 0.6, "centre_eV": -3.84, "lower_mark_eV": -4.1, "upper_mark_eV": -3.1}, "C 2p": {"electrons_per_atom": 3.2, "centre_eV": -2.5, "lower_mark_eV": -5.3, "upper_mark_eV": -1.1}, "F 2p": {"electrons_per_atom": 5.7, "centre_eV": -1.74, "lower_mark_eV": -4.3, "upper_mark_eV": -0.2}}, "shares_within_0.3_eV_of_the_valence_band_top_percent": {"F 2p": 94, "C 2p": 2, "N 2p": 2, "H 1s": 2}, "shares_within_0.3_eV_of_the_conduction_band_bottom_percent": {"H 1s": 40, "C 2p": 7, "F 2p": 1, "Si 3p": 1, "N 2p": 1, "the rest": 50}, "shares_of_the_highest_filled_state_percent": {"F 2p": 94, "C 2p": 3, "H 1s": 1, "N 2p": 1}, "shares_of_the_lowest_empty_state_percent": {"H 1s": 42, "C 2p": 7, "F 2p": 1, "N 2p": 1, "the rest": 50}}, "ground_state": {"method": "r²SCAN+rVV10", "program": "our DFT code", "energy_above_hull_meV_per_atom": 49, "magnetic_order": "none"}, "notes_on_the_results": {"notes": ["The rest of the states lies in shells that aren't named, such as most elements' outer s, or in no orbital, as between the atoms. At the conduction-band bottom it is so large that the named shells are a poor description."]}, "run_times": {"this_property": ["Our DFT code, r²SCAN+rVV10 single point with density of states (46 atoms, 48 k-points, 432-point k-mesh for the density of states): 45 s on 16 vCPUs (AMD EPYC)."]}}